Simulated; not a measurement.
{"formula": "SrMo3(BO3)4", "space_group": "P1", "property": "a calculation that gave no result", "of": {"calculation": "the dielectric response"}, "method": {"name": "the dielectric response, for the crystal as relaxed in r²SCAN+U (U = 2.7 eV on Mo)", "program": "dft"}, "notes": ["Perturbation theory here doesn't take r²SCAN+U with spin. So this calculation moves atoms for the vibrations and the Born charges, and takes the electronic permittivity from HSE06, or failing that from PBEsol. It also repeats the whole in PBEsol, for comparison.", "The remaining notes are on the crystal's structure and ground state.", "The gap in r²SCAN+U may be too narrow, but a U on Mo or W can also open a gap in a crystal that is really a metal.", "r²SCAN+U can choose the wrong magnetic order, or give one to a crystal that really has none.", "With a U, an order of the d orbitals can distort a crystal far more than it really does."], "caution": "The crystal's structure or ground state is in some doubt; see the notes after the results.", "structure": {"cell": {"a": 6.252, "b": 6.254, "c": 6.315, "alpha": 103.46, "beta": 102.97, "gamma": 103.09}, "sites": [["Sr", "1a", 0, 0, 0], ["Mo", "1a", 0.0044, 0.5495, 0.4474], ["Mo", "1a", 0.4509, 0.9985, 0.5551], ["Mo", "1a", 0.5583, 0.4411, 0.9992], ["B", "1a", 0.0598, 0.5001, 0.9404], ["B", "1a", 0.4995, 0.9401, 0.062], ["B", "1a", 0.5048, 0.4975, 0.4998], ["B", "1a", 0.9463, 0.0553, 0.5019], ["O", "1a", 0.0345, 0.6207, 0.7919], ["O", "1a", 0.0883, 0.9134, 0.5036], ["O", "1a", 0.2276, 0.3925, 0.9805], ["O", "1a", 0.3655, 0.6368, 0.5005], ["O", "1a", 0.3772, 0.965, 0.2103], ["O", "1a", 0.5114, 0.0912, 0.9268], ["O", "1a", 0.512, 0.364, 0.646], ["O", "1a", 0.6079, 0.7726, 0.0223], ["O", "1a", 0.6389, 0.4894, 0.3533], ["O", "1a", 0.8002, 0.039, 0.6316], ["O", "1a", 0.9076, 0.4884, 0.0762], ["O", "1a", 0.9646, 0.1997, 0.3716]], "relaxed_in": "r²SCAN+U (U = 2.7 eV on Mo)", "starting_structure": "a calculated one from the Alexandria database"}, "ground_state": {"method": "r²SCAN+U", "program": "dft", "energy_above_hull_meV_per_atom": 53, "magnetic_order": "antiferromagnetic"}, "notes_on_the_results": {"notes": ["It was stopped before it finished.", "The remaining notes are on the crystal's structure and ground state.", "The crystal's structure is within 0.1 Å of space group C2.", "The crystal's relaxation began in space group R32 with 20 atoms in the primitive cell, and didn't keep that symmetry.", "Against the structure on which the magnetic orders were first compared, the lowest one's relaxation shifts atoms by up to 0.11 Å.", "A U works against bonds between atoms of Mo or W, and favours moments in their place. In this crystal, atoms of Mo or W have moments, and their polyhedra share edges or faces. Not all such neighbours really bond. But if these do, their moments, their couplings and the gap may be false, and a form with shorter bonds may be more stable. An oxide may also seem much more stable than it is: of 36 with such moments, the U lowered the energy above the hull in 28, and by over 100 meV per atom in 11."]}, "run_times": {"this_calculation": ["r²SCAN+U finite-difference Γ-point phonons with their ground state, unfinished (40 atoms, 48 k-points, spin-polarised): 6.6 h on 16 vCPUs (AMD EPYC)."]}}